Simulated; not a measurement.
{"formula": "FeHfSbO6", "space_group": "P4_2nm", "property": "relaxed structure and formation energy", "method": {"name": "r²SCAN+U (U = 2.5 eV on Fe)", "program": "dft", "known_error": "On oxides and halides with a U in our tests, it missed measured formation enthalpies by 0.03 eV per atom and volumes by 1% on average. Its competing phases and elements may have used any of our builds. Put on one zero, their energies agreed within 0.13 meV per atom in nine of ten, but about one magnetic run in fifty ended in another state."}, "notes": ["A learned potential took the relaxation's first steps, and DFT finished it. No distortion of lower symmetry was looked for, except any that an order of spins or orbitals brings, so the crystal may be unstable against one.", "The values with spin–orbit coupling rest on a further run, with no atom moved and the spins started along c. All the others leave it out.", "The hull is built from a list of measured and predicted phases of these elements, in the same method. Most of those were relaxed by a learned potential and then loosely by DFT, which in a few left the potential's cell as it was.", "The energies of the metals with a U, and of O₂, F₂ and Cl₂, each have a shift that is fitted to measured formation enthalpies.", "A label such as O1 counts that element's sites, in the structure's order.", "Our list of phases has no other structure of this formula, so none was compared.", "Its gap is called direct or indirect in the zone of the magnetic cell, which is twice as large as the crystal's primitive cell and folds its bands.", "In our tests on oxides, the gap in r²SCAN with a U missed measured ones by 0.5 eV on average, and was about as often too wide as too narrow.", "r²SCAN+U can choose the wrong magnetic order, or give one to a crystal that really has none."], "values": {"formation_energy_eV_per_atom": -2.404, "energy_above_hull_meV_per_atom": 25, "band_gap_eV": 2.39, "gap_is_direct": true, "least_direct_gap_eV": 2.39, "density_g_per_cm3": 7.18, "volume_Å3_per_atom": 11.62, "magnetic_order": "antiferromagnetic", "kind_of_order_is_decided_in_this_method": true, "net_moment_μB_per_formula_unit": 0.0, "formation_energy_with_spin_orbit_eV_per_atom": -2.398, "band_gap_with_spin_orbit_eV": 2.39, "dimensions_of_bonding": 3, "is_polar": true, "nearest_neighbours_Å": {"Sb–O": 1.98, "Fe–O": 2.03, "Hf–O": 2.06}, "neighbours": {"Fe": "6 O (2 at 2.03, 2 at 2.04 and 2 at 2.05 Å) [FeO₆ octahedron, angles 77 to 101°]", "Hf": "6 O (2 at 2.06, 2 at 2.08 and 2 at 2.10 Å) [HfO₆ octahedron, angles 77 to 101°]", "Sb": "6 O (2 at 1.98 and 4 at 1.99 Å) [SbO₆ octahedron, angles 79 to 99°]", "O1": "1 Sb at 1.98 Å, 1 Fe at 2.04 Å and 1 Hf at 2.08 Å", "O2": "1 Sb at 1.99 Å, 1 Fe at 2.03 Å and 1 Hf at 2.10 Å", "O3": "1 Sb at 1.99 Å, 1 Fe at 2.05 Å and 1 Hf at 2.06 Å"}, "shortest_distances_of_other_pairs_Å": {"Fe–Hf": 3.1, "Fe–Sb": 3.13, "Hf–Sb": 3.15}, "lowest_mixture_of_other_formulas": [{"formula": "FeSbO4", "space_group": "I4_1md", "share_of_atoms": 0.667, "formation_energy_eV_per_atom": -1.694, "structure_is_from": "the Materials Project"}, {"formula": "HfO2", "space_group": "P2_1/c", "share_of_atoms": 0.333, "formation_energy_eV_per_atom": -3.9, "structure_is_from": "the Materials Project"}], "energy_above_that_mixture_meV_per_atom": 25}, "structure": {"cell": {"a": 4.722, "c": 9.38}, "sites": [["Fe", "2a", 0, 0, 0], ["Hf", "2a", 0, 0, 0.3309], ["Sb", "2a", 0, 0, 0.6662], ["O", "4c", 0.1892, 0.1892, 0.8293], ["O", "4c", 0.1957, 0.1957, 0.5063], ["O", "4c", 0.2018, 0.2018, 0.1645]], "relaxed_in": "r²SCAN+U (U = 2.5 eV on Fe)", "before_relaxation": {"source": "a guess, made by putting other elements into another crystal's structure, and relaxing or resizing it with learned potentials", "space_group": "P4_2nm", "cell": {"a": 4.672, "c": 9.276}, "sites": [["Fe", "2a", 0, 0, 0], ["Hf", "2a", 0, 0, 0.3321], ["Sb", "2a", 0, 0, 0.6667], ["O", "4c", 0.1869, 0.1869, 0.8345], ["O", "4c", 0.1976, 0.1976, 0.5066], ["O", "4c", 0.1991, 0.1991, 0.1636]]}}, "notes_on_the_results": {"notes": ["Through its 6 O, Fe shares edges with 1 Hf and 1 Sb, and corners with 4 Hf and 4 Sb. Through its 6 O, Hf shares edges with 1 Fe and 1 Sb, and corners with 4 Fe and 4 Sb. Through its 6 O, Sb shares edges with 1 Fe and 1 Hf, and corners with 4 Fe and 4 Hf.", "The formation energy is relative to Fe's fitted energy, hcp Hf, rhombohedral Sb and O₂'s fitted energy.", "The relaxed crystal is itself among the listed phases, one built by analogy with a form of FeTiSbO₆.", "Occupations of the d shells' natural orbitals, out of 1 for each spin, with U = 2.5 eV on Fe: Fe, majority 1.00 × 3, 0.99 × 2 and minority 0.25, 0.24, 0.09 × 2, 0.05."]}, "run_times": {"relaxation_and_ground_state": ["The learned potential PET-OMat, first guess at the structure, which DFT may not use (18 atoms): 11 s on 4 vCPUs (AMD EPYC).", "r²SCAN+U single point, 9 runs: from 10 s (18 atoms, 75 k-points, light settings) to 47 s (18 atoms, 192 k-points, spin-polarised) on 4 vCPUs (AMD EPYC), summing to 4.4 min.", "r²SCAN+U single point, 5 runs (spin-polarised): from 20 s (36 atoms, 32 k-points, light settings) to 78 s (36 atoms, 96 k-points) on 16 vCPUs (AMD EPYC), summing to 3.0 min.", "r²SCAN+U relaxation (18 atoms, 75 k-points, spin-polarised, 6 steps): 16 s on 16 vCPUs (AMD EPYC).", "r²SCAN+U single point with band energies, 3 runs (36 atoms, spin-polarised): from 27 s (24 k-points, bands at 13 k-points) to 2.5 min (96 k-points, bands at 74 k-points) on 16 vCPUs (AMD EPYC), summing to 4.3 min.", "r²SCAN+U+SOC single point with band energies (36 atoms, 24 k-points, bands at 13 k-points): 6.3 min on 16 vCPUs (AMD EPYC).", "Together these used 4.0 vCPU-hours."]}}